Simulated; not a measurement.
{"formula": "Li3Al2", "space_group": "R-3m", "property": "surface energy and work function", "of": {"face": "(0 1 -1 2)", "terminations": ["Li, with Li at 0.65 Å and Al at 1.33 Å beneath it as cut", "Li, with Al at 0.67 Å beneath it as cut"]}, "method": {"name": "r²SCAN on a slab", "program": "dft", "known_error": "In our r²SCAN tests, work functions were 0.2 eV too low on average and up to 0.7 (37 faces of 16 crystals), and five elements' mean surface energies within 21% of measurement; compounds' are untested."}, "notes": ["The surface stress is rough: in our test on one face of a metal, it went from 0.8 to 1.9 N/m with the mesh and the thickness.", "The cut breaks 41.8 Li–Al (2.74 to 3.22 Å), 20.9 Li–Li (2.74 to 3.24 Å) and 4.2 Al–Al (2.70 Å) bonds per nm², for the two new faces together.", "The slab's two sides differ, so its energy and stress are their means, and any pair of numbers is in the order of the terminations.", "The slab is bare and stoichiometric. A learned potential (PET-OMat) chose its cut and starting positions, from which r²SCAN relaxed it, with its middle held. A reconstruction may have been missed, and no other thickness was tried."], "structure": {"cell": {"a": 4.45, "c": 14.153}, "sites": [["Li", "3a", 0, 0, 0], ["Li", "6c", 0, 0, 0.4032], ["Al", "6c", 0, 0, 0.1961]], "relaxed_in": "r²SCAN", "starting_structure": "a calculated one from the Materials Project", "slab": {"atoms": 25, "thickness_A": 16.9, "surface_cell": {"a": 4.45, "b": 5.37, "gamma": 90.0}}}, "values": {"mean_surface_energy_J_per_m2": 0.88, "work_function_eV": [2.95, 3.31], "mean_tensile_surface_stress_averaged_over_directions_N_per_m": 0.3, "outer_atoms_move_out_from_slab_middle_A": [{"Li": -0.18}, {"Li": 0.07}]}, "ground_state": {"method": "r²SCAN", "program": "dft", "energy_above_hull_meV_per_atom": 0, "magnetic_order": "none"}, "notes_on_the_results": {"notes": ["Another cut of this face gives 0.87 J/m²."]}, "run_times": {"this_property": ["The learned potential PET-OMat, first guess at the structure, which DFT may not use (5 atoms): 8 s on 4 vCPUs (AMD EPYC).", "The learned potential PET-OMat, screening and relaxations of candidate slabs, 3 runs (at most 112 atoms): from 58 s (1 face) to 2.8 min (15 faces) on 16 vCPUs (AMD EPYC), summing to 4.8 min.", "r²SCAN relaxation in a fixed cell, 5 runs (cell with vacuum): from 9 s (15 atoms, 81 k-points, 4 steps) to 40 s (50 atoms, 35 k-points, 4 steps) on 16 vCPUs (AMD EPYC), summing to 1.7 min.", "r²SCAN single point, 4 runs: from 18 s (15 atoms, 169 k-points, cell with vacuum) to 45 s (5 atoms, 3,042 k-points) on 4 vCPUs (AMD EPYC), summing to 2.1 min.", "r²SCAN single point, 6 runs: from 14 s (20 atoms, 169 k-points, cell with vacuum) to 75 s (50 atoms, 77 k-points, cell with vacuum) on 16 vCPUs (AMD EPYC), summing to 2.7 min.", "Together these used 2.6 vCPU-hours.", "These runs were for 5 cuts of its faces together."]}}